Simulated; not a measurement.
{"material": "amorphous SiO₂/largely crystalline HfO₂ with an oxide layer of 75% Te and 25% Zr", "family": "dipole layers between amorphous silica and largely crystalline hafnia", "design": {"dopant": "Te", "codopant": "Zr", "share": 25}, "added_cations_1e14_per_cm2": {"Te": 5.44, "Zr": 1.81}, "method": "Learned potentials made this structure. NEP89 quenched the two films, and PET-MAD relaxed them, and then, with every mass set to 25 u, melted the middle of the stack at 5000 K, held it at 3200 K for 4.5 ps, cooled it to 1400 K in 9 ps and then to 100 K, and relaxed it. r²SCAN at 500 eV (PAW, Γ point, dipole correction) then relaxed it for up to 12 steps, towards 0.12 eV/Å. Atoms tagged 0 stayed where the potentials put them, and those tagged 2 moved as one body. The undoped stacks' and crystalline oxides' values were calculated beforehand in the DFT code, with the same PAW files. A threshold shift is the vacuum step of a blank, which is the same stack with a layer of HfO₂, less this stack's.", "check_against_measurements": "This method missed its check: for six elements, differences between mean shifts were 0.32 V off, where 0.25 was allowed and predicting no change gives 0.44. That supports a large change's direction, and not its size. The other quantities are unchecked. No measured shift was compared for Te. No measured shift was compared for Zr.", "limits": "There is no silicon channel, gate metal or fixed charge, and the layer was put at the interface by hand. The potentials have no explicit long-range electrostatics. PET-MAD's energies favour large dipoles more than r²SCAN's do, so it probably exaggerates differences between layers. The slab's free faces can set its gap. The melt's height is fixed by an assumed volume for each oxide, which the added thickness mostly repeats.", "note": "This is one small glass. Its step scatters from glass to glass by 0.6 to 1.2 V, depending on the layer, so only the mean of many is a prediction. A state's shares are as the DFT code divides it among the atoms, and another division would give other shares.", "zero_of_the_shifts": "The blank only adds HfO₂ to HfO₂, which should shift nothing, yet its vacuum step lies 0.26 ± 0.05 V from that of the stack with no layer, for an unknown cause. So the zero of these shifts is unsure by about that much, and those from the blank were mostly more negative than the measured ones.", "threshold_shift_of_all_cells_V": {"mean": -0.697, "standard_error": 0.067, "cells": 126, "mean_from_the_stack_with_no_layer": -0.439}, "r2SCAN": {"vacuum_step_hafnia_less_silica_eV": -0.621, "slab_gap_eV": 3.193, "highest_filled_state_shares": {"O": 0.75, "Si": 0.0, "Hf": 0.02, "Te": 0.23, "Zr": 0.01}, "lowest_empty_state_shares": {"O": 0.42, "Si": 0.0, "Hf": 0.03, "Te": 0.49, "Zr": 0.05}, "threshold_shift_V": -1.002, "largest_force_left_eV_per_angstrom": 0.159, "dopants": {"Te": {"effective_coordination_number": 3.27, "oxygen_bond_angstrom": 1.922, "share_of_its_oxygens_on_Si": 0.11, "share_of_its_oxygens_on_Hf": 0.5}, "Zr": {"effective_coordination_number": 5.0, "oxygen_bond_angstrom": 2.06, "share_of_its_oxygens_on_Si": 0.2, "share_of_its_oxygens_on_Hf": 0.3}}, "Si_O_Si_bridges": 46, "oxygens_on_one_Si": 4, "O_O_bonds": 0}, "structure_from_the_learned_potentials": {"cell_angstrom": [10.5, 10.5, 30.0], "elements": "O Si O Si O O O Si Si Si Si O O O O O O O Si O O O O O O O O Si Si O O O Si Si Si Si O O O O O Si O Si Si O O Si O O O Si Si Si O O Si O O O O O O O O O O Si Si O O Si O O O O Hf O Hf O Hf O O O O O O O Hf O O O O Hf O Hf Hf Hf Hf Hf O O O O O O O O Hf Hf O O O O O O O O Hf Hf O O Hf O Hf O O Hf O Hf O Hf O O Hf O Hf O Hf Hf O Hf O O O O O O O Te O Zr O Te Zr O Te O O O O Te Te O O O Te O", "tags": "111000110111011110001100110111010010110011110001111000000001000001000001122112111111121221121221221122221211112111222112122222222112112122121122111111111111111111111111", "positions_angstrom": [[8.194, 4.386, 11.87], [2.89, 1.742, 12.33], [6.323, 1.002, 14.653], [8.991, 2.382, 6.494], [5.299, 9.043, 7.394], [9.316, 6.219, 5.408], [1.856, 0.575, 12.766], [7.875, 0.111, 11.703], [4.609, 7.704, 7.977], [1.865, 4.454, 11.661], [5.803, 1.442, 13.152], [2.63, 8.472, 12.572], [9.418, 9.768, 7.756], [8.577, 0.367, 13.145], [6.939, 5.601, 9.693], [2.356, 3.231, 12.58], [4.304, 5.215, 9.551], [3.86, 3.095, 8.282], [1.38, 1.75, 6.854], [6.755, 5.609, 5.401], [0.366, 4.688, 19.058], [5.001, 7.546, 9.62], [10.026, 8.776, 5.408], [5.055, 3.831, 6.142], [6.699, 2.898, 10.093], [8.359, 0.982, 10.397], [8.08, 2.36, 7.848], [5.473, 6.048, 10.182], [9.467, 5.281, 11.496], [9.354, 6.816, 12.043], [10.437, 7.407, 7.606], [8.001, 4.663, 18.87], [5.292, 5.45, 6.075], [2.692, 6.386, 6.426], [2.594, 0.748, 9.564], [8.342, 5.941, 9.034], [5.654, 5.177, 11.605], [9.578, 5.396, 9.882], [0.071, 2.704, 6.767], [8.96, 0.892, 5.79], [2.054, 4.274, 10.051], [1.663, 9.637, 12.005], [1.854, 10.049, 10.405], [9.603, 8.322, 11.482], [9.948, 10.167, 6.258], [8.339, 5.241, 7.594], [8.464, 3.611, 5.576], [7.424, 1.666, 9.211], [8.153, 9.036, 11.411], [2.623, 5.825, 12.165], [4.202, 1.451, 13.21], [4.161, 2.634, 6.76], [5.199, 0.071, 7.909], [8.218, 5.172, 5.974], [0.951, 0.298, 6.255], [2.693, 2.35, 6.088], [10.4, 7.28, 5.975], [2.547, 5.174, 7.519], [3.906, 0.121, 8.887], [10.316, 8.4, 10.026], [8.208, 7.57, 8.875], [5.4, 6.366, 7.442], [3.919, 6.022, 5.391], [6.625, 0.3, 8.616], [1.715, 1.569, 8.417], [3.149, 1.729, 10.729], [4.995, 1.237, 6.782], [9.597, 8.398, 8.606], [3.162, 4.442, 8.846], [3.12, 7.67, 7.32], [1.366, 6.71, 5.574], [6.698, 3.867, 11.471], [0.881, 6.925, 14.131], [1.844, 9.813, 24.604], [1.845, 6.315, 24.609], [0.145, 9.162, 12.364], [4.08, 4.568, 20.482], [1.842, 2.813, 24.605], [6.638, 9.672, 19.215], [0.08, 6.36, 21.014], [4.103, 1.102, 20.382], [6.741, 8.513, 14.77], [5.354, 8.049, 18.929], [1.266, 9.868, 17.169], [0.144, 6.354, 16.88], [4.249, 4.566, 22.595], [2.928, 6.48, 16.978], [9.499, 4.571, 22.594], [2.995, 8.064, 24.18], [5.61, 1.084, 18.855], [0.108, 9.71, 20.972], [9.502, 8.063, 22.596], [2.784, 1.232, 18.422], [2.991, 1.064, 24.177], [6.77, 1.066, 22.792], [1.574, 6.415, 18.511], [0.409, 9.813, 23.075], [5.66, 6.315, 23.079], [3.958, 8.024, 20.415], [9.351, 8.0, 20.496], [9.496, 1.07, 22.592], [1.524, 4.566, 22.79], [9.535, 9.817, 24.543], [9.533, 2.818, 24.545], [5.43, 2.769, 20.902], [9.537, 6.315, 24.551], [0.442, 1.043, 19.303], [2.665, 8.165, 18.904], [1.343, 9.69, 19.237], [9.386, 4.68, 20.487], [6.774, 4.566, 22.789], [2.693, 4.26, 18.105], [0.196, 2.928, 20.928], [5.404, 9.808, 20.869], [4.245, 1.065, 22.595], [7.096, 6.315, 24.608], [4.286, 9.816, 24.553], [6.295, 0.388, 12.006], [6.793, 3.006, 19.234], [8.241, 1.066, 24.177], [0.192, 7.998, 18.993], [4.286, 6.313, 24.548], [8.245, 8.064, 24.179], [1.529, 8.065, 22.789], [2.992, 4.563, 24.179], [7.093, 2.817, 24.606], [6.776, 8.064, 22.791], [5.656, 2.816, 23.079], [7.095, 9.814, 24.606], [9.377, 1.212, 20.52], [6.774, 2.755, 17.129], [5.657, 9.814, 23.08], [7.889, 8.064, 19.029], [8.087, 6.306, 20.762], [0.406, 2.816, 23.076], [3.999, 2.646, 16.262], [8.243, 4.566, 24.178], [1.52, 1.064, 22.788], [1.353, 2.875, 19.102], [0.408, 6.316, 23.079], [8.132, 2.878, 20.773], [6.76, 6.327, 19.21], [4.251, 8.071, 22.598], [4.283, 2.815, 24.547], [2.852, 4.93, 14.831], [8.938, 1.006, 16.003], [6.308, 2.914, 12.727], [2.914, 9.966, 20.578], [8.578, 1.85, 18.583], [2.749, 6.788, 13.809], [9.51, 8.652, 15.36], [8.112, 10.08, 14.908], [5.434, 4.597, 18.997], [9.824, 6.8, 15.318], [5.47, 1.373, 16.562], [8.134, 10.134, 20.407], [2.319, 0.782, 16.547], [2.861, 6.118, 20.228], [3.998, 10.369, 16.389], [6.743, 6.726, 17.013], [6.646, 9.804, 17.031], [5.724, 8.152, 16.345], [9.102, 2.643, 16.913], [0.501, 2.519, 17.177], [2.932, 2.834, 20.45], [5.365, 6.347, 20.908], [3.774, 4.764, 16.545], [0.298, 4.592, 12.036]]}, "structure_after_r2SCAN": {"cell_angstrom": [10.5, 10.5, 30.0], "elements": "O Si O Si O O O Si Si Si Si O O O O O O O Si O O O O O O O O Si Si O O O Si Si Si Si O O O O O Si O Si Si O O Si O O O Si Si Si O O Si O O O O O O O O O O Si Si O O Si O O O O Hf O Hf O Hf O O O O O O O Hf O O O O Hf O Hf Hf Hf Hf Hf O O O O O O O O Hf Hf O O O O O O O O Hf Hf O O Hf O Hf O O Hf O Hf O Hf O O Hf O Hf O Hf Hf O Hf O O O O O O O Te O Zr O Te Zr O Te O O O O Te Te O O O Te O", "tags": "111000110111011110001100110111010010110011110001111000000001000001000001122112111111121221121221221122221211112111222112122222222112112122121122111111111111111111111111", "positions_angstrom": [[8.206, 4.468, 11.852], [2.978, 1.822, 12.324], [6.661, 1.499, 14.502], [8.991, 2.382, 6.494], [5.299, 9.043, 7.394], [9.316, 6.219, 5.408], [1.897, 0.692, 12.752], [8.012, 0.269, 11.653], [4.609, 7.704, 7.977], [1.909, 4.544, 11.684], [5.899, 1.643, 13.07], [2.737, 8.637, 12.437], [9.418, 9.768, 7.756], [8.861, 0.737, 12.935], [6.929, 5.574, 9.672], [2.475, 3.329, 12.584], [4.336, 5.209, 9.517], [3.86, 3.095, 8.282], [1.38, 1.75, 6.854], [6.755, 5.609, 5.401], [0.976, 5.543, 18.809], [4.988, 7.582, 9.606], [10.026, 8.776, 5.408], [5.055, 3.831, 6.142], [6.719, 2.956, 10.043], [8.44, 1.044, 10.282], [8.08, 2.36, 7.848], [5.462, 6.102, 10.151], [9.504, 5.345, 11.505], [9.386, 6.886, 12.035], [10.437, 7.407, 7.606], [8.573, 5.575, 18.589], [5.292, 5.45, 6.075], [2.692, 6.386, 6.426], [2.619, 0.803, 9.563], [8.342, 5.941, 9.034], [5.676, 5.37, 11.6], [9.59, 5.432, 9.883], [0.071, 2.704, 6.767], [8.96, 0.892, 5.79], [2.076, 4.312, 10.068], [1.693, 9.765, 11.974], [1.801, 10.162, 10.378], [9.646, 8.396, 11.488], [9.948, 10.167, 6.258], [8.339, 5.241, 7.594], [8.464, 3.611, 5.576], [7.416, 1.695, 9.189], [8.23, 9.169, 11.455], [2.618, 5.946, 12.147], [4.296, 1.479, 13.197], [4.161, 2.634, 6.76], [5.199, 0.071, 7.909], [8.218, 5.172, 5.974], [0.951, 0.298, 6.255], [2.693, 2.35, 6.088], [10.4, 7.28, 5.975], [2.547, 5.174, 7.519], [3.906, 0.121, 8.887], [10.327, 8.421, 10.015], [8.208, 7.57, 8.875], [5.4, 6.366, 7.442], [3.919, 6.022, 5.391], [6.625, 0.3, 8.616], [1.715, 1.569, 8.417], [3.216, 1.776, 10.718], [4.995, 1.237, 6.782], [9.597, 8.398, 8.606], [3.162, 4.442, 8.846], [3.12, 7.67, 7.32], [1.366, 6.71, 5.574], [6.706, 4.031, 11.36], [1.015, 7.128, 14.102], [2.387, 10.754, 24.302], [2.388, 7.256, 24.306], [0.208, 9.224, 12.354], [4.592, 5.435, 20.134], [2.385, 3.754, 24.302], [7.173, 10.584, 18.959], [0.668, 7.32, 20.635], [4.631, 2.008, 20.13], [7.234, 9.197, 14.607], [5.871, 8.975, 18.611], [1.772, 10.771, 16.895], [0.401, 7.179, 16.862], [4.792, 5.506, 22.293], [3.176, 7.112, 16.792], [10.042, 5.512, 22.291], [3.538, 9.005, 23.878], [6.162, 1.978, 18.582], [0.657, 10.649, 20.688], [10.045, 9.004, 22.293], [3.28, 2.057, 18.189], [3.534, 2.004, 23.875], [7.313, 2.007, 22.489], [1.936, 7.392, 18.393], [0.952, 10.754, 22.773], [6.203, 7.256, 22.777], [4.483, 8.916, 20.127], [9.862, 8.972, 20.209], [10.038, 2.011, 22.29], [2.067, 5.506, 22.488], [10.078, 10.758, 24.241], [10.076, 3.758, 24.242], [5.966, 3.701, 20.572], [10.08, 7.256, 24.248], [0.931, 1.954, 19.019], [3.168, 9.068, 18.638], [1.902, 10.649, 18.97], [9.94, 5.595, 20.192], [7.317, 5.507, 22.487], [3.491, 4.906, 18.065], [0.715, 3.832, 20.645], [5.95, 10.717, 20.586], [4.788, 2.006, 22.292], [7.639, 7.256, 24.305], [4.829, 10.757, 24.25], [6.445, 0.56, 11.988], [7.34, 3.93, 18.924], [8.784, 2.006, 23.874], [0.667, 9.022, 18.684], [4.829, 7.253, 24.246], [8.788, 9.005, 23.876], [2.072, 9.005, 22.486], [3.534, 5.504, 23.876], [7.636, 3.758, 24.303], [7.319, 9.004, 22.488], [6.199, 3.757, 22.776], [7.638, 10.754, 24.303], [9.886, 2.131, 20.238], [7.303, 3.63, 16.819], [6.2, 10.755, 22.777], [8.403, 8.98, 18.762], [8.659, 7.225, 20.491], [0.949, 3.756, 22.773], [4.541, 3.458, 16.082], [8.786, 5.506, 23.876], [2.063, 2.005, 22.486], [1.906, 3.732, 18.878], [0.951, 7.257, 22.777], [8.663, 3.797, 20.472], [7.309, 7.225, 18.968], [4.794, 9.011, 22.295], [4.826, 3.755, 24.245], [3.022, 5.299, 14.859], [9.452, 1.848, 15.69], [6.16, 3.135, 12.573], [3.46, 10.87, 20.324], [9.094, 2.719, 18.271], [2.868, 7.02, 13.716], [9.992, 9.337, 15.231], [8.594, 10.757, 14.824], [6.017, 5.531, 18.704], [10.022, 7.469, 15.321], [6.013, 2.192, 16.376], [8.675, 11.026, 20.155], [2.86, 1.636, 16.282], [3.408, 7.028, 19.956], [4.511, 11.201, 16.252], [7.258, 7.569, 16.801], [7.178, 10.619, 16.784], [6.189, 8.958, 16.168], [9.655, 3.476, 16.597], [1.038, 3.414, 16.918], [3.435, 3.68, 20.291], [5.905, 7.276, 20.602], [4.208, 5.496, 16.376], [0.331, 4.641, 12.044]]}, "run_times": ["melt and quench of 2 cells with the learned potential PET-MAD, 64 runs (168 atoms): 2,189 to 7,628 s each on 4 vCPUs (AMD EPYC, Intel Xeon).", "r²SCAN relaxation, 128 runs (168 atoms): 124 to 956 s each on 16 vCPUs (AMD EPYC, Intel Xeon).", "HSE06 single point, 3 runs (168 atoms): 392 to 545 s each on 16 vCPUs (AMD EPYC)."]}